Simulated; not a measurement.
{"formula": "Li2B6O9F2", "space_group": "Cc", "property": "point defect", "of": {"defect": "O vacancy", "site": ["O", "4a", 0.2514, 0.3057, 0.5701]}, "method": {"name": "DD-RSH-CAM supercell at one k-point, with the atoms held where r²SCAN left them after a search in PBEsol, and corrected for its size", "program": "VASP 6.6.1, with our DFT code for the band gap and the permittivities, and pydefect 0.10.1 for the correction", "known_error": "Seven anion vacancies' levels were 0.2 eV from measured ones on average."}, "notes": ["Only the nearest neighbours are listed, so longer bonds may be left out.", "In our tests on nine oxides of Zn, Cd or main-group metals, DD-RSH-CAM's gap was always wider than the measured one, by 0.7 eV on average. So this gap may be too wide, and levels may lie nearer one edge or both than is given.", "The remaining notes are on the crystal's structure and ground state.", "The gap in r²SCAN is typically 20 to 30% too narrow, by our tests."], "caution": "Some of these results are doubtful; see the notes after them.", "values": {"host_band_gap_eV": 11.29, "stable_charges": null, "transition_levels": [{"charges": "+2/0", "above_valence_band_eV": 5.99, "below_conduction_band_eV": 5.31}, {"charges": "0/-2", "above_valence_band_eV": null, "below_conduction_band_eV": null}]}, "structure": {"cell": {"a": 4.817, "b": 16.19, "c": 10.027, "beta": 91.91}, "sites": [["Li", "4a", 0, 0.036, 0], ["Li", "4a", 0.0807, 0.2545, 0.17], ["B", "4a", -0.007, 0.0951, 0.707], ["B", "4a", 0.039, 0.3683, 0.6027], ["B", "4a", 0.2295, 0.2573, 0.4608], ["B", "4a", 0.245, 0.4663, 0.765], ["B", "4a", 0.3429, 0.1634, 0.8754], ["B", "4a", 0.4835, 0.148, 0.3419], ["O", "4a", 0.0235, 0.269, 0.3651], ["O", "4a", 0.1549, 0.4178, 0.868], ["O", "4a", 0.1813, 0.153, 0.7664], ["O", "4a", 0.192, 0.4442, 0.6355], ["O", "4a", 0.2514, 0.3057, 0.5701], ["O", "4a", 0.342, 0.1174, 0.9892], ["O", "4a", 0.3822, 0.1636, 0.2157], ["O", "4a", 0.3951, 0.4656, 0.3027], ["O", "4a", 0.4248, 0.1974, 0.4483], ["F", "4a", 0.1241, 0.054, 0.6004], ["F", "4a", 0.2654, 0.3597, 0.1516]], "relaxed_in": "r²SCAN", "starting_structure": "a calculated one from the Materials Project"}, "ground_state": {"method": "r²SCAN", "program": "our DFT code", "energy_above_hull_meV_per_atom": 0, "magnetic_order": "none"}, "notes_on_the_results": {"notes": ["Charges from +2 to −2 were calculated, in a supercell of 114 atoms whose images lie 10.9 Å apart. There, at one mean-value k-point, away from Γ, VASP relaxed 16 defect structures with PBEsol, and then, with r²SCAN, the best at each charge that the defect held. A relaxation stops, often at its first step in the second functional, once it is predicted to gain under 4 meV more in the first or 8 meV in the second, and that gain is counted. One that runs out of steps may have up to 50 meV left. The size correction (after Kumagai and Oba) uses a static permittivity of 4.5 to 4.9 by axis. Of three sites it is on the one that is lowest at a charge of +2, by 1.70 and 1.98 eV in PBEsol. Its other charges were started only there, and on another site its levels may differ. Of the nine sites that O has, only three were calculated.", "VASP then ran DD-RSH-CAM on five of the defect's structures and on the perfect cell, with the atoms held. Those are the states that were stable in r²SCAN or might become so, and the hybrid hasn't tested any other charge. The valence-band top is the perfect cell's highest level, moved by r²SCAN's step from its k-point to the true top, and the gap of 11.3 eV is DD-RSH-CAM's by our DFT code. DD-RSH-CAM's share of exact exchange falls from 100% at short range to 44% at long range, which is the inverse of the crystal's electronic permittivity, and is half way between at 0.3 Å.", "The study in r²SCAN has these doubts. At a charge of −2, but for the move of the conduction-band bottom to HSE06's, electrons are bound hardly more deeply than in the perfect crystal, if at all, and may lie on the host. So that charge isn't counted. Whether a charge more negative than 0 is stable isn't known, since that turns on an energy that this method can't give. The hybrid ran only on its structures, so a level beside a charge of −2 isn't settled here either.", "As the Fermi level rises through the gap, the defect's charge seems to go from +2 to 0, then −2. (+2/0) lies 5.99 eV above the valence-band top and 5.31 eV below the conduction-band bottom. It takes more than one electron at once (negative U), and there the charge +1 lies 0.83 eV higher. (0/−2) isn't settled, and came out 9.27 eV above the valence-band top and 2.02 eV below the conduction-band bottom. It takes more than one electron at once (negative U), and there the charge −1 lies 0.52 eV higher.", "Counting from the valence-band top, the study from r²SCAN's energies, in HSE06's gap of 8.1 eV, has (+2/0) at 3.64 eV; (0/−2) at 6.81 eV. That puts (+2/0) 4.47 eV and (0/−2) 1.31 eV below HSE06's conduction-band bottom. Not all of that study's levels are settled.", "At a charge of +2, one B atom nearby moves 1.9 Å away from the site, and then has 3 O at 1.36 to 1.60 Å and 1 F at 1.59 Å. At a charge of 0, its 2 nearest B (at first 1.35 to 1.48 Å away) move about 0.25 Å inwards. At a charge of −2, its 2 nearest B (at first 1.35 to 1.48 Å away) move by up to 0.6 Å inwards.", "At a charge of +2, DD-RSH-CAM leaves a force of 1.2 eV/Å, net of any in the perfect cell, on an atom, so that state might gain up to some tenths of an eV by relaxing."]}, "run_times": {"this_property": ["Our DFT code, r²SCAN DFPT permittivity and Born charges with their ground state (38 atoms, 30 k-points, further k-points of its own for the field's response): 23 s on 16 vCPUs (AMD EPYC).", "Our DFT code, RPA@r²SCAN dielectric matrix at one q-point with its ground state (38 atoms, 3 k-points, 1,630 empty bands, 150 eV screening cutoff): 2.2 min on 16 vCPUs (Intel Xeon).", "Our DFT code, DD-RSH-CAM single point (38 atoms, 20 k-points): 2.8 min on 16 vCPUs (Intel Xeon).", "Our DFT code, DD-RSH-CAM's screened stand-in single point with band energies (38 atoms, 20 k-points, bands at 1 k-point): 3.6 min on 16 vCPUs (Intel Xeon).", "Our DFT code, r²SCAN single point (38 atoms, 30 k-points): 26 s on 4 vCPUs (Intel Xeon).", "Our DFT code, HSE06 single point with band energies (38 atoms, 20 k-points, bands at 1 k-point): 94 s on 16 vCPUs (AMD EPYC).", "Our DFT code, r²SCAN single point with band energies (38 atoms, 48 k-points, bands at 4 k-points): 9 s on 16 vCPUs (AMD EPYC).", "Our DFT code, r²SCAN DFPT Γ-point phonons, permittivity and Born charges with their ground state (38 atoms, 30 k-points, further k-points of its own for the field's response): 99 s on 16 vCPUs (AMD EPYC).", "pydefect, finite-size charge corrections, 20 runs: 2 to 4 s each on 4 vCPUs, summing to 44 s.", "Its runs, timed or not, include those on the perfect crystal, and the semilocal search for the defect's structures."]}}